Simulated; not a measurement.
{"formula": "Zn2P2Se6", "space_group": "C2/m", "property": "large polarons", "method": {"name": "r²SCAN+rVV10, by Fröhlich's model and Feynman's solution of it, from the band masses, the Born charges and the vibrations at Γ, with the response to a field in r²SCAN", "program": "dft", "known_error": "In our tests on six simple semiconductors and halides, the electrons' coupling lay within 20% of the value that follows from measurements in five (listed by Devreese, arXiv:cond-mat/0004497) and was half of it in CuCl (whose measured phonon we took from memory), and holes, edges of d or f bands and compounds of Pb, Bi or Po weren't tested."}, "notes": ["Spin–orbit coupling is left out. Where an edge is made of the levels of Se, other than s levels, it can change that carrier's mass severalfold, and the other values change with the mass.", "Masses are in electron masses, at the polar phonons' energy from each band edge, and α is the Fröhlich coupling. The model leaves out short-range forces, which can trap a carrier whatever its α.", "Here k is in the reciprocal vectors of the cell that is given.", "The remaining notes are on the crystal's structure and ground state.", "The gap in r²SCAN+rVV10 is typically 20 to 30% too narrow, by our tests."], "values": {"electron_frohlich_coupling": 0.767, "electron_polaron_binding_meV": 15, "electron_polaron_mass_m_e": 0.23, "hole_frohlich_coupling": 1.31, "hole_polaron_binding_meV": 26, "hole_polaron_mass_m_e": 0.72, "mean_longitudinal_polar_phonon_meV": 19}, "structure": {"cell": {"a": 6.274, "b": 10.868, "c": 7.045, "beta": 106.91}, "sites": [["Zn", "4g", 0, 0.1673, 0], ["P", "4i", 0.4461, 0, 0.8353], ["Se", "4i", 0.2428, 0, 0.2477], ["Se", "8j", 0.25, 0.3311, 0.2487]], "relaxed_in": "r²SCAN+rVV10", "starting_structure": "a calculated one, made by putting other elements into a structure from the Materials Project or the Crystallography Open Database and relaxing it with the learned potential PET-OMat"}, "ground_state": {"method": "r²SCAN+rVV10", "program": "dft", "energy_above_hull_meV_per_atom": 0, "magnetic_order": "none"}, "notes_on_the_results": {"notes": ["ε∞ is 7.55 and ε₀ is 15.2, and 1/ε∞ − 1/ε₀, as a mean over directions, is 0.0623. The longitudinal polar modes that screen most lie between 14 and 55 meV. One mean stands for them only roughly.", "Electrons, at Γ: the conductivity mass is 0.20, and α uses ⟨√m⟩² = 0.21. Summed over the polar modes, α is 0.77, and with a mean phonon of 19 meV the length √(ħ/2mω) is 30.4 Å. The polaron is bound by 15.0 meV, and its mass is 0.23. With the band's anisotropy, the coupling is taken to add to the polaron's mass as α = 0.86 would in a round band. By direction and band, the masses run from about 0.15 to 0.53 or more, so one mass stands for them only roughly.", "Holes, at a point near k = (0.33, 1, −0.38): the conductivity mass is 0.53, and α uses ⟨√m⟩² = 0.63. Summed over the polar modes, α is 1.31, and with a mean phonon of 19 meV the length √(ħ/2mω) is 17.7 Å. The polaron is bound by 25.7 meV, and its mass is 0.72. With the band's anisotropy, the coupling is taken to add to the polaron's mass as α = 1.64 would in a round band. By direction and band, the masses run from about 0.35 to 3.1 or more, so one mass stands for them only roughly."]}, "run_times": {"this_property": ["r²SCAN+rVV10 finite-difference Γ-point phonons with their ground state (10 atoms, 80 k-points): 88 s on 16 vCPUs (Intel Xeon).", "r²SCAN DFPT permittivity and Born charges with their ground state (10 atoms, 80 k-points, further k-points of its own for the field's response): 2.3 min on 16 vCPUs (Intel Xeon).", "r²SCAN+rVV10 single point with band energies, 2 runs (10 atoms, 45 k-points): 16 s (bands at 105 k-points) and 19 s (bands at 197 k-points) on 16 vCPUs (Intel Xeon).", "r²SCAN+rVV10 single point with band energies (10 atoms, 45 k-points, bands at 1 k-point): 11 s on 4 vCPUs (Intel Xeon).", "Together these used 71 vCPU-minutes."]}}